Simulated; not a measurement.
{"formula": "Sr3SnO", "space_group": "Pm-3m", "property": "point defect", "of": {"defect": "Li on Sr's site"}, "method": {"name": "r²SCAN+rVV10 supercell at one k-point, searched from several starting structures in PBEsol, corrected for its size, and set against HSE06's band edges", "program": "VASP 6.6.1, with our DFT code for the band edges and the permittivity, and pydefect 0.10.1 for the correction", "known_error": "Twenty-four acceptors' levels were 0.26 eV from measured ones on average, and mostly too deep; formation energies were 0.5 eV off for Schottky and Frenkel pairs, nearly all in halides, and a like calculation of neutral oxygen vacancies was 0.8 eV off; those tests had no host whose gap r²SCAN closes."}, "notes": ["The values leave out spin–orbit coupling."], "caution": "Some of these results are doubtful; see the notes after them.", "values": {"stable_charges": null, "transition_levels": null, "formation_energy_with_fermi_level_at_valence_band_top_eV": null, "formation_energy_with_fermi_level_in_mid_gap_eV": null}, "structure": {"cell": {"a": 5.121}, "sites": [["Sr", "3c", 0, 0.5, 0.5], ["Sn", "1a", 0, 0, 0], ["O", "1b", 0.5, 0.5, 0.5]], "relaxed_in": "r²SCAN+rVV10", "starting_structure": "a calculated one from the Materials Project"}, "ground_state": {"method": "r²SCAN+rVV10", "program": "our DFT code", "energy_above_hull_meV_per_atom": 0, "magnetic_order": "none"}, "notes_on_the_results": {"notes": ["Charges from +1 to −1 were calculated, in a supercell of 50 atoms whose images lie 11.5 Å apart. There, at one mean-value k-point, away from Γ, VASP relaxed eight defect structures with PBEsol, and then, with r²SCAN+rVV10, the best at each charge that the defect held. A relaxation stops, often at its first step in the second functional, once it is predicted to gain under 4 meV more in the first or 8 meV in the second, and that gain is counted. One that runs out of steps may have up to 50 meV left. The size correction (after Kumagai and Oba) uses a static permittivity of 47, from our DFT code's perturbation theory with r²SCAN. That functional gives this crystal next to no gap, so the permittivity is a rough one, from a coarse k-mesh that avoids the points of high symmetry.", "The band edges are HSE06's, by our DFT code, 0.2 eV apart. Aligned by the mean electrostatic potential, HSE06's valence-band top lies 0.12 eV below r²SCAN+rVV10's, and its conduction-band bottom 0.04 eV above r²SCAN+rVV10's, whose gap is 0.00 eV with the supercell's settings. Since its bands meet or nearly do, r²SCAN+rVV10's edges needn't be the same states as HSE06's, so whatever rests on them is rough. Unless it is said below, a deep level stays put while those edges move, so its depth changes by that edge's shift.", "The defect's levels aren't settled, since the perfect crystal itself may gain by the distortion that the defect sets off.", "What follows is what came out all the same, and none of it is settled. As the Fermi level rises through the gap, the defect's charge goes from 0 to −1. (0/−1) is shallow: no deeper state of its hole was found, and a hydrogen-like model with a calculated band mass of 0.16 free-electron masses binds it by under 0.01 eV.", "At a charge of −1, it has 2 O at 2.53 to 2.59 Å and 4 Sn at 3.67 Å, where Sr had 2 O at 2.56 Å and 4 Sn at 3.62 Å.", "Formation energy, not settled: 0.32 eV with the Fermi level in mid-gap (0.40 eV at the valence-band top and 0.25 eV at the conduction-band bottom), under the conditions of growth that favour the defect most, with chemical potentials, counted from the elements at 0 K, of −0.34 eV for Li and −0.87 eV for Sr, in equilibrium with solid Li₂O from the Materials Project and solid SrSn from the Materials Project.", "Places off the site weren't searched at a charge of −1, and so small an ion may lie lower at one. With so narrow a gap in r²SCAN the bands are far from parabolic, so the band mass is rough, and so is a shallow level's depth. Only the nearest neighbours are listed, so longer bonds may be left out.", "The remaining notes are on the crystal's structure and ground state.", "The ground state's bands, in r²SCAN+rVV10, touch or overlap only slightly, and that functional can close a real gap."]}, "run_times": {"this_property": ["Our DFT code, r²SCAN single point, 2 runs (5 atoms): 6 s (5×5×5 k-mesh) and 9 s (686 k-points) on 4 vCPUs (AMD EPYC).", "Our DFT code, r²SCAN single point with band energies, 4 runs (5 atoms): from 5 s (128 k-points, bands at 4 k-points) to 22 s (500 k-points, bands at 204 k-points) on 4 vCPUs (AMD EPYC), summing to 47 s.", "Our DFT code, HSE06 single point (5 atoms, 108 k-points): 8 s on 16 vCPUs (AMD EPYC).", "Our DFT code, HSE06 single point with band energies, 3 runs (5 atoms, 108 k-points, bands at 2 k-points): 16 to 23 s each on 16 vCPUs (AMD EPYC), summing to 59 s.", "Our DFT code, r²SCAN DFPT permittivity and Born charges with their ground state (5 atoms, 54 k-points): 31 s on 4 vCPUs (AMD EPYC).", "Our DFT code, r²SCAN DFPT Γ-point phonons with their ground state (5 atoms, 54 k-points): 1.8 min on 4 vCPUs (AMD EPYC).", "pydefect, finite-size charge corrections, 9 runs: 2 to 3 s each on 4 vCPUs, summing to 20 s.", "Its runs, timed or not, include those on the perfect crystal, and any on an element, but not those behind its hull of competing phases."]}}